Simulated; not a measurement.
{"formula": "MnSe", "space_group": "Amm2", "property": "magnetic ordering temperature, exchange couplings and magnons", "method": {"name": "r²SCAN linear response, with a classical Monte Carlo", "program": "The DFT code and UppASD 6.0.2"}, "notes": ["The spins are turned slightly, with all the electrons free to relax, and the energy is mapped on E = −Σ J e·e over pairs of unit vectors, so a positive J favours parallel spins.", "The magnons are from linear spin-wave theory without anisotropy.", "The Curie–Weiss temperature is much rougher than an ordering temperature, and can have the wrong sign where couplings compete.", "A coupling's neighbours are the number of such pairs that an atom of its first site has, on average.", "With the same couplings, quantum spins S would have mean-field and Curie–Weiss temperatures (S + 1)/S times as large as these classical ones.", "An element's sites are numbered as they come in the structure.", "The remaining notes are on the crystal's structure and ground state.", "The competing phase MnSe in space group F-43m has its ions in tetrahedra, and isn't the usual form, which is rock salt.", "r²SCAN can choose the wrong magnetic order, or give one to a crystal that really has none."], "caution": "Some of these results are doubtful; see the notes after them.", "structure": {"cell": {"a": 3.775, "b": 11.576, "c": 6.54}, "sites": [["Mn", "2a", 0, 0, 0], ["Mn", "4e", 0.5, 0.2047, 0.0919], ["Se", "2b", 0.5, 0, 0.2523], ["Se", "4d", 0, 0.1849, 0.8098]], "relaxed_in": "r²SCAN", "starting_structure": "a calculated one from the Alexandria database"}, "values": {"neel_temperature_K": 244, "mean_field_temperature_K": 653, "curie_weiss_temperature_K": -1310, "model_keeps_the_order": true, "magnon_bandwidth_meV": 81, "fastest_magnon_speed_km_per_s": 15, "slowest_magnon_speed_km_per_s": 5.4, "mean_spins_with_what_they_induce_μB": {"Mn1": 4.74, "Mn2": 4.75}, "chief_couplings": [{"pair": "Mn1–Mn2", "distance_Å": 3.09, "neighbours": 4, "spins": "opposed", "J_meV": -75.0}, {"pair": "Mn1–Mn2", "distance_Å": 4.73, "neighbours": 4, "spins": "parallel", "J_meV": -12.7}, {"pair": "Mn2–Mn2", "distance_Å": 3.43, "neighbours": 2, "spins": "opposed", "J_meV": -15.0}, {"pair": "Mn2–Mn2", "distance_Å": 3.78, "neighbours": 2, "spins": "parallel", "J_meV": -1.9}, {"pair": "Mn2–Mn2", "distance_Å": 4.74, "neighbours": 1, "spins": "parallel", "J_meV": -13.2}, {"pair": "Mn2–Mn2", "distance_Å": 5.1, "neighbours": 4, "spins": "opposed", "J_meV": -11.1}, {"pair": "Mn1–Mn1", "distance_Å": 3.78, "neighbours": 2, "spins": "parallel", "J_meV": -48.8}]}, "measured": ["Measured on MnSe (α, Fm-3m): Curie-Weiss temperature -361 K (magnetic susceptibility).", "Measured on MnSe (NaCl type, Fm-3m): Néel temperature 150 K (electrical measurements).", "Measured on MnSe (NaCl type, Fm-3m): Néel temperature 150 K (approximate value)."], "ground_state": {"method": "r²SCAN", "program": "dft", "energy_above_hull_meV_per_atom": 114, "magnetic_order": "antiferromagnetic"}, "notes_on_the_results": {"notes": ["In this calculation it is an insulator.", "All of one atom's couplings add up to: Mn1 +150, Mn2 +178 meV. In such a sum each counts as positive where it favours this order. The model fades them out between 7 and 14 Å, and each sum is of the faded ones, though the chief couplings are given whole. In the model, parallel spins lie 254 meV per spin above this order, with the structure held.", "In the model this order is stable against every small turn, so no spiral, canting or other order lies lower.", "Couplings that oppose this order cancel 35% of those that favour it. The Monte Carlo's figure is sensitive to errors in that share.", "The response is on a k-mesh of 72 points, with a smearing of 0.05 eV.", "For Cr, Mn, Fe and Ni, r²SCAN's couplings are usually too strong (judging by Alaei et al., arXiv:2504.15764). Classical spins order too low, which partly hides that in the temperature.", "The remaining notes are on the crystal's structure and ground state.", "The crystal lies 114 meV per atom above another structure of this formula, a measured one (COD 1010117) in space group F-43m.", "Another structure of this formula, a measured one (COD 1541251) in space group Fm-3m, lies 74 meV per atom below the crystal.", "Without a U, the gap in r²SCAN of a compound with moments on an open d shell can be several times too narrow."]}, "run_times": {"this_property": ["r²SCAN single point (12 atoms, 60 k-points, spin-polarised, light settings): 14 s on 4 vCPUs (Intel Xeon).", "r²SCAN single point with exchange couplings (12 atoms, 72 k-points, spin-polarised): 3.4 min on 16 vCPUs (Intel Xeon).", "UppASD, classical Heisenberg Monte Carlo temperature scan with the model's ground state and spin waves (6 spins and 768 couplings per cell, supercells of some thousands of spins): 4.0 min on 2 vCPUs (AMD EPYC).", "Together these used 63 vCPU-minutes."]}}